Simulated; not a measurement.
{"formula": "Eu2Ti2O7", "space_group": "Fd-3m", "property": "relaxed structure and formation energy", "method": {"name": "r²SCAN", "program": "dft", "known_error": "On oxides and halides in our tests, it missed measured formation enthalpies by 0.07 eV per atom and volumes by 1% on average. Its competing phases and elements may have used one too. Put on one zero, their energies agreed within 0.13 meV per atom in nine of ten, but about one magnetic run in fifty ended in another state."}, "notes": ["A learned potential took the relaxation's first steps, and DFT finished it. No distortion of lower symmetry was looked for, except any that an order of spins or orbitals brings, so the crystal may be unstable against one.", "The hull is built from a list of measured and predicted phases of these elements, in the same method. Most of those were relaxed by a learned potential and then loosely by DFT, which in a few left the potential's cell as it was.", "In our tests the cohesive energies of 22 transition metals missed by 0.4 eV per atom on average, and a compound carries its elements' errors in proportion.", "A label such as O1 counts that element's sites, in the structure's order.", "r²SCAN puts Eu's filled 4f levels too high, which narrows the gap of a compound of divalent Eu or closes it, and its volume can be 5% too small. It also binds trivalent Eu too weakly, by about 0.6 eV for each Eu atom beyond its usual error, in our test against measurement.", "Beside the open 4f shell of trivalent Ce, Eu or Yb, the gap in r²SCAN usually opens at the 4f levels, and was 4 to 8 times too narrow in our tests on five oxides.", "r²SCAN can choose the wrong magnetic order, or give one to a crystal that really has none."], "caution": "Some of these results are doubtful; see the notes after them.", "structure": {"origin_choice": 2, "cell": {"a": 10.201}, "sites": [["Eu", "16c", 0, 0, 0], ["Ti", "16d", 0.5, 0.5, 0.5], ["O", "8a", 0.125, 0.125, 0.125], ["O", "48f", 0.4234, 0.125, 0.125]], "relaxed_in": "r²SCAN", "before_relaxation": {"source": "a measured one from the Crystallography Open Database", "space_group": "Fd-3m", "origin_choice": 2, "cell": {"a": 10.206}, "sites": [["Eu", "16c", 0, 0, 0], ["Ti", "16d", 0.5, 0.5, 0.5], ["O", "8a", 0.125, 0.125, 0.125], ["O", "48f", 0.422, 0.125, 0.125]]}}, "values": {"formation_energy_eV_per_atom": -3.344, "energy_above_hull_meV_per_atom": 0, "cohesive_energy_eV_per_atom": 6.4, "band_gap_eV": 0.44, "gap_is_direct": true, "least_direct_gap_eV": 0.44, "density_g_per_cm3": 6.4, "volume_Å3_per_atom": 12.06, "magnetic_order": "ferromagnetic", "kind_of_order_is_decided_in_this_method": true, "net_moment_μB_per_formula_unit": 12.0, "dimensions_of_bonding": 3, "is_polar": false, "nearest_neighbours_Å": {"Ti–O": 1.97, "Eu–O": 2.21}, "neighbours": {"Eu": "8 O (2 at 2.21 and 6 at 2.53 Å, the nearest two 180° apart)", "Ti": "6 O at 1.97 Å [TiO₆ octahedron, angles 85 to 95°]", "O1": "4 Eu at 2.21 Å", "O2": "2 Ti at 1.97 Å (133° apart) and 2 Eu at 2.53 Å"}, "shortest_distances_of_other_pairs_Å": {"Eu–Eu": 3.61, "Eu–Ti": 3.61, "Ti–Ti": 3.61}, "lowest_mixture_of_other_formulas": [{"formula": "Eu2Ti4O11", "space_group": "C2/c", "share_of_atoms": 0.515, "formation_energy_eV_per_atom": -3.331, "structure_is_by_analogy": true}, {"formula": "Eu2TiO5", "space_group": "Pnma", "share_of_atoms": 0.485, "formation_energy_eV_per_atom": -3.311, "structure_is_from": "the Materials Project"}], "energy_above_that_mixture_meV_per_atom": -22}, "measured": ["Measured at 293 K: a = 10.206 Å (Chtoun et al., European Journal of Solid State and Inorganic Chemistry 34, 553, 1997; COD 4030881). The relaxed volume is 0.1% smaller. In the measured cell, the relaxed fractional coordinates put every atom within 0.02 Å of its measured place.", "The measured enthalpy of formation is −3.436 eV per atom, at 298 K, taken here to be of the form with space group Fd-3m (quoted by Guskov et al., 2026).", "A measured enthalpy of formation is usually for about 298 K, and from the elements in their standard states. It includes zero-point motion and the heat that the compound and its elements take up from 0 K, which a calculated formation energy leaves out.", "Measured: density 6510 kg/m³.", "Measured: formation enthalpy -3647 kJ/mol (powder, 298.15 K, oxide melt solution calorimetry).", "Measured: formation enthalpy -3647 kJ/mol, or -3.436 eV/atom (powder, 298.15 K, oxide melt solution calorimetry).", "Measured: volume 12.08 Å³/atom (293 K, diffraction)."], "notes_on_the_results": {"notes": ["Through its 8 O, Eu shares edges with 6 Eu and 6 Ti. Through its 6 O, Ti shares edges with 6 Eu, and corners with 6 Ti (Ti–O–Ti 133°).", "The formation energy is relative to distorted bcc Eu (antiferromagnetic in r²SCAN), ω-Ti (lower in r²SCAN than its usual form) and O₂ molecules.", "Another structure of this formula, one built by analogy with a form of La₂Ti₂O₇, in space group Cmc2_1, lies 24 meV per atom above the crystal.", "The relaxed crystal is itself among the listed phases, one from the Materials Project, and the Materials Project or the COD lists a sample in its space group.", "Its Eu has a moment of about 6 μB, which marks it as trivalent, or nearly so. The real trivalent ion has no moment in its ground state, since its orbital moment, which is left out here, cancels its spin. r²SCAN also puts its one empty majority-spin 4f level at or just above the Fermi level, which closes any real gap or makes it far too narrow.", "The band gap is direct, at Γ. Both edges of the gap belong to the majority spin."]}, "run_times": {"relaxation_and_ground_state": ["The learned potential PET-OMat, first guess at the structure, which DFT may not use (22 atoms): 9 s on 4 vCPUs (Intel Xeon).", "r²SCAN single point, 7 runs (spin-polarised): from 14 s (22 atoms, 4×4×4 k-mesh, light settings) to 57 s (44 atoms, 32 k-points, light settings) on 4 vCPUs, summing to 3.9 min.", "r²SCAN single point, 3 runs (spin-polarised): from 10 s (22 atoms, 6×6×6 k-mesh) to 68 s (44 atoms, 108 k-points) on 16 vCPUs, summing to 1.7 min.", "r²SCAN relaxation (22 atoms, 4×4×4 k-mesh, spin-polarised, 5 steps): 23 s on 4 vCPUs (Intel Xeon Platinum 8488C).", "r²SCAN single point with band energies, 2 runs (22 atoms, 6×6×6 k-mesh, spin-polarised): 26 s (bands at 32 k-points) and 27 s (bands at 2 k-points) on 4 vCPUs (Intel Xeon 6975P-C).", "Together these used 49 vCPU-minutes."]}}